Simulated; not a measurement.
{"formula": "CaIn2S4", "space_group": "Cccm", "property": "point defect", "of": {"defect": "interstitial In"}, "method": {"name": "HSE06 supercell at one k-point, with the atoms held where r²SCAN left them after a search in PBEsol, and corrected for its size", "program": "VASP 6.6.1, with our DFT code for the band gap and the permittivities, and pydefect 0.10.1 for the correction"}, "notes": ["Charges from +3 to +1 were calculated, in a supercell of 56 atoms whose images lie 12.1 Å apart. There, at one mean-value k-point, away from Γ, VASP relaxed six defect structures with PBEsol, and then, with r²SCAN, the best at each charge that the defect held. A relaxation stops, often at its first step in the second functional, once it is predicted to gain under 4 meV more in the first or 8 meV in the second, and that gain is counted. One that runs out of steps may have up to 50 meV left. The size correction (after Kumagai and Oba) uses a static permittivity of 10.2 to 14.9 by axis.", "Only its likeliest places were calculated, so a lower one may have been missed. Only the nearest neighbours are listed, so longer bonds may be left out.", "The remaining notes are on the crystal's structure and ground state.", "The gap in r²SCAN is typically 20 to 30% too narrow, by our tests."], "caution": "Some of these results are doubtful; see the notes after them.", "values": {"host_band_gap_eV": 3.11, "stable_charges": [3, 1, 0], "further_charges_may_be_stable": true, "transition_levels": [{"charges": "+3/+1", "above_valence_band_eV": 0.61, "below_conduction_band_eV": 2.5}, {"charges": "+1/0", "above_valence_band_eV": 3.08, "below_conduction_band_eV": 0.02, "kind": "shallow donor"}]}, "structure": {"cell": {"a": 6.544, "b": 10.208, "c": 10.259}, "sites": [["Ca", "4a", 0, 0, 0.25], ["In", "8l", 0.0036, 0.2813, 0], ["S", "8k", 0.25, 0.25, 0.1818], ["S", "8l", 0.2117, 0.9292, 0]], "relaxed_in": "r²SCAN", "starting_structure": "a calculated one from the Open Quantum Materials Database"}, "ground_state": {"method": "r²SCAN", "program": "our DFT code", "energy_above_hull_meV_per_atom": 41, "magnetic_order": "none"}, "notes_on_the_results": {"notes": ["VASP then ran HSE06 on three of the defect's structures and on the perfect cell, with the atoms held. Those are the states that were stable in r²SCAN or might become so, and the hybrid hasn't tested any other charge. The valence-band top is the perfect cell's highest level, moved by r²SCAN's step from its k-point to the true top, and the gap of 3.1 eV is HSE06's by our DFT code.", "As the Fermi level rises through the gap, the defect's charge goes from +3 to +1, then 0. (+3/+1) lies 0.61 eV above the valence-band top and 2.50 eV below the conduction-band bottom. It takes more than one electron at once, but there the charge +2 lies 0.02 eV higher, so near that a negative U isn't shown. (+1/0) is shallow: no supercell had that charge, and a hydrogen-like model with a calculated band mass of 0.3 free-electron masses binds it by roughly 0.024 eV. No negative state was found to be stable in the gap.", "Counting from the valence-band top, the study from r²SCAN's energies, in the same gap, has (+3/+2) at 0.63 eV; (+2/+1) at 0.67 eV; (+1/0) shallow, about 0.024 eV from the conduction-band bottom by a hydrogen-like model.", "At a charge of +3, it has 6 S at 2.69 to 2.94 Å. At a charge of +1, it has 8 S at 3.12 to 3.25 Å, 2 Ca at 3.49 Å and 4 In at 3.55 Å.", "No run was made at a charge of 0, so a deeper state there isn't ruled out. No run was made at a negative charge, since the search stops where PBEsol shows no level of the defect's own for more electrons, so such a state isn't ruled out. No search was made for a distortion that traps its electron on the host's atoms, and one so light is taken to stay free.", "A shallow level's depth isn't the hybrid's own, since the model takes its mass and permittivity from the study in r²SCAN. HSE06 often makes so wide a gap too narrow, by a few tenths of an eV or, in the widest, by over 2 eV, so levels may lie further from one edge or both than is given, and one just inside the true gap may be missed."], "on_the_method": {"known_error": "This sort of defect wasn't checked systematically, but donors' levels deeper than 0.1 eV were 0.3 eV from measured ones on average, and anion vacancies' 0.5 eV."}}, "run_times": {"this_property": ["Our DFT code, r²SCAN single point (14 atoms, 32 k-points): 16 s on 4 vCPUs (Intel Xeon).", "Our DFT code, HSE06 single point with band energies (14 atoms, 32 k-points, bands at 4 k-points): 4.3 min on 16 vCPUs (Intel Xeon).", "Our DFT code, r²SCAN single point with band energies (14 atoms, 75 k-points, bands at 4 k-points): 28 s on 4 vCPUs (Intel Xeon).", "Our DFT code, r²SCAN DFPT Γ-point phonons, permittivity and Born charges with their ground state (14 atoms, 48 k-points, further k-points of its own for the field's response): 32 s on 16 vCPUs (AMD EPYC).", "pydefect, finite-size charge corrections, 12 runs: 2 to 3 s each on 4 vCPUs, summing to 29 s.", "Its runs, timed or not, include those on the perfect crystal, and the semilocal search for the defect's structures."]}}